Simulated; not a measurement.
{"formula": "C", "space_group": "Fd-3m", "property": "relaxed structure and ground state", "method": {"name": "rev-vdW-DF2", "program": "VASP 6.6.1", "in_general": "The crystal is relaxed with density functional theory in VASP, a plane-wave PAW code, using rev-vdW-DF2, a nonlocal van der Waals functional, with spin. DFT starts from a learned potential's guess (PET-MAD or PET-OMat) where that lies near the starting structure, and from the starting structure too where the guess goes far. A few collinear magnetic orders are tried wherever a moment survives, and the relaxation keeps the starting symmetry unless such an order lowers it. All this is at 0 K, for perfectly ordered crystals, without zero-point energy, spin–orbit coupling or a Hubbard U. VASP gives the energies, forces and stresses, and our own optimiser moves the atoms and the cell, with the stress corrected for the finite cutoff."}, "structure": {"origin_choice": 2, "cell": {"a": 3.566}, "sites": [["C", "8a", 0.125, 0.125, 0.125]], "relaxed_in": "rev-vdW-DF2", "starting_structure": "a measured one from the Crystallography Open Database", "before_relaxation": {"space_group": "Fd-3m", "origin_choice": 2, "cell": {"a": 3.567}, "sites": [["C", "8a", 0.125, 0.125, 0.125]]}}, "values": {"volume_Å3_per_atom": 5.67, "density_g_per_cm3": 3.52, "formation_energy_eV_per_atom": 0.043, "band_gap_eV": 4.18, "least_direct_gap_eV": 5.63, "magnetic_order": "none"}, "measured": ["Measured at 293 K: a = 3.567 Å (Houben et al., Journal of Applied Crystallography, 2023; COD 2300702). The relaxed volume is 0.1% smaller."], "notes_on_the_results": {"notes": ["Relaxed C: space group Fd-3m, 2 atoms in the primitive cell, 5.67 Å³ per atom, 3.52 g/cm³", "Neighbours: C has 4 C at 1.54 Å.", "Formation energy: 0.043 eV per atom, from graphite (space group P6_3/mmc).", "Magnetism: no moments survive from a start with parallel spins.", "Band gap (rev-vdW-DF2): 4.18 eV, indirect, from Γ to a point near k = (0.73, 0, 0). The least direct gap is 5.63 eV, at Γ. Here k is in the reciprocal axes of the conventional cell."]}, "run_times": {"this_calculation": ["VASP, rev-vdW-DF2 single point, 2 runs (2 atoms): 6 s (12×12×12 k-mesh) and 9 s (7×7×7 k-mesh, spin-polarised, light settings) on 16 vCPUs (AMD EPYC).", "The learned potential PET-OMat, finite-difference Hessian to precondition DFT's relaxation (2 atoms): 9 s on 4 vCPUs (AMD EPYC).", "VASP, rev-vdW-DF2 relaxation (2 atoms, 7×7×7 k-mesh, 2 steps): 9 s on 16 vCPUs (AMD EPYC).", "VASP, rev-vdW-DF2 single point with band energies (2 atoms, 9×9×9 k-mesh, bands at 154 k-points): 17 s on 16 vCPUs (AMD EPYC).", "Together these used 12 vCPU-minutes."]}}